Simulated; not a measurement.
{"formula": "CsCr(NH3)6(ClO4)2Cl2", "space_group": "R-3", "property": "refractive index and optical absorption", "method": {"name": "r²SCAN+U+rVV10 by independent particles, moved to HSE06's gap, without excitons, local fields, phonons or spin–orbit coupling", "program": "dft", "known_error": "We have no test on magnets, and in our tests on 54 other crystals with direct gaps over 1.2 eV, it missed the refractive index measured below the gap by 3% on average."}, "notes": ["In a magnet one shift for all transitions is crude, and those within an ion's own shell, which colour many such crystals, are missing. Local fields would lower the index and the absorption most for light polarised perpendicular to its layers. In our tests on four layered semiconductors, that index less the one within the layers was 0.2 to 0.6 too high, so a large birefringence may be half the real one, and a small one many times too small or of the wrong sign.", "The onsets share the error of HSE06's gap. In our tests on 44 magnetic insulators of 3d metals, HSE06 missed the measured gap, mostly an edge of absorption, by 0.7 eV on average, and was usually too wide.", "Coordinates of k are in the reciprocal axes of the conventional cell.", "The remaining notes are on the crystal's structure and ground state.", "In our tests on oxides, the gap in r²SCAN with a U missed measured ones by 0.5 eV on average, and was about as often too wide as too narrow.", "r²SCAN+U+rVV10 can choose the wrong magnetic order, or give one to a crystal that really has none."], "caution": "The crystal's structure or ground state is in some doubt; see the notes after the results.", "values": {"refractive_index_at_long_wavelengths": 1.6, "electronic_permittivity": 2.55, "refractive_index_at_589_nm": 1.61, "birefringence_at_long_wavelengths": 0.002, "birefringence_at_589_nm": 0.002, "abbe_number": 61, "onset_of_direct_absorption_at_1_per_μm_eV": 6.4, "onset_above_band_gap_eV": 0.26, "onset_of_direct_absorption_at_10_per_μm_eV": 7.86, "direct_absorption_at_589_nm_per_μm": 0, "efficiency_of_an_ideal_solar_cell_0.5_μm_thick_by_direct_absorption_percent": 0.0}, "structure": {"cell": {"a": 7.237, "c": 27.103}, "sites": [["Cs", "3a", 0, 0, 0], ["Cr", "3b", 0, 0, 0.5], ["O", "6c", 0, 0, 0.3648], ["O", "18f", 0.0693, 0.2134, 0.7067], ["N", "18f", 0.0661, 0.5765, 0.1227], ["H", "18f", 0.0369, 0.3257, 0.551], ["H", "18f", 0.0707, 0.5325, 0.8597], ["H", "18f", 0.0687, 0.5134, 0.0893], ["Cl", "6c", 0, 0, 0.1297], ["Cl", "6c", 0, 0, 0.3112]], "relaxed_in": "r²SCAN+U+rVV10 (U = 1 eV on Cr)", "starting_structure": "a measured one from the Crystallography Open Database"}, "ground_state": {"method": "r²SCAN+U+rVV10", "program": "dft", "energy_above_hull_meV_per_atom": 406, "magnetic_order": "ferromagnetic", "kind_of_order_is_decided_in_this_method": false}, "notes_on_the_results": {"notes": ["Every transition is moved up by 1.29 eV, which makes the least direct gap 6.13 eV, as in HSE06. That is also its band gap.", "The transition across r²SCAN+U+rVV10's least direct gap, at the zone-boundary point k = (0, 0.5, 1), is forbidden or nearly so: its Kane energy 2|p|²/m is under 0.01 eV. The first transition at that point whose mean Kane energy is 1 eV or more lies 1.75 eV higher.", "Some polarisation reaches 1 per μm at 6.34 eV, and at 6.44 eV all of them do, a spread of 0.10 eV. By axis, it is first reached at 6.34 eV across c and 6.44 eV along c.", "Up to 13 eV, the mean ε₂, smoothed by 0.1 eV, has 5 peaks, of which the lowest in energy and the most prominent are 0.39 at 6.7 eV, 3.5 at 8.0 eV, 3.8 at 9.4 eV and 3.3 at 10.1 eV.", "The remaining notes are on the crystal's structure and ground state.", "The magnetic order is undecided, since the lowest states are too close to rank with confidence. The spins lie 7.2 Å or more apart and hardly couple, so they would be paramagnetic at all but the lowest temperatures."]}, "run_times": {"this_property": ["HSE06 single point with band energies (38 atoms, 16 k-points, bands at 3 k-points, spin-polarised): 45 s on 16 vCPUs (AMD EPYC).", "r²SCAN+U+rVV10 single point with independent-particle optics (38 atoms, 108 k-points, 177 bands, k·p interpolation between the k-points, spin-polarised): 53 s on 16 vCPUs (AMD EPYC).", "r²SCAN+U+rVV10 single point with independent-particle optics (38 atoms, 108 k-points, 1 k-point for the optics, 69 empty bands, spin-polarised): 57 s on 16 vCPUs (AMD EPYC).", "Together these used 41 vCPU-minutes."]}}